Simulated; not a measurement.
{"title": "A matched pair for the selective deposition of Ru: Ru(tmm)(CO)₃, with no inhibitor, on TiC(100) and on SiO₂", "precursor": "Ru(tmm)(CO)₃ [tricarbonyl(trimethylenemethane)ruthenium]", "co-reactant": "H₂ [hydrogen]", "series": ["Selective deposition: Ru(tmm)(CO)₃ [tricarbonyl(trimethylenemethane)ruthenium], with no inhibitor, on two surfaces. The first is each member in turn, and the second is amorphous SiO₂ with 4.1 OH per nm²", "Selective deposition: each precursor, with no inhibitor, on two surfaces. The first is bare TiC(100), and the second is amorphous SiO₂ with 4.1 OH per nm²"], "method": "Plane-wave PAW DFT, on periodic slabs. Learned potentials quenched any glass and proposed the poses and paths, and r²SCAN+rVV10 refined the lowest, so it gives the structures, bond lengths and charges. The other functionals' energies are single points on those structures, with hybrids only where the slab has a gap. A lower pose or path may exist, and only a few sorts of first reaction were searched.", "known_errors": "Such calculations failed our test of whether they predict a measured selectivity. A kinetic rule, which we fixed beforehand, turned their energies into a call of growth on one surface, on the other, or with no selectivity. It was right for 22 of 50 published cases (44%), where always saying “no selectivity” is right for 25. Of the 25 selective cases it got 6 and had 3 backwards, and it called 9 of the other 25 selective. Where all the functionals agreed it was right for 19 of 38. On 24 further cases it got 11, as does that same guess. This tests the slabs, the energies and that rule together, and says nothing of any one energy's accuracy. The simpler comparisons of rates that are given here weren't tested themselves, and neither they nor the methods' agreement should be read as a forecast of whether or where a film grows. Each surface is one small, ideal patch, which is taken to stay as it is. A rate is that of the most reactive site that was found, however scarce, so a face with few such sites can seem as reactive as one with many. Steps, grain boundaries, dirt, later reactions, the precursor's decomposition in the gas and the growth of nuclei are left out, so a ratio of first steps' rates isn't a film's selectivity. This method's transition states missed our check against measurements: r²SCAN+rVV10 put 18 of 19, mostly of small molecules on silicon and metals, lower against the gas than experiments do, and was off by 0.38 eV on average (76% of their mean size, or 3.7 decades in a rate at 250 °C), and rev-vdW-DF2 by 0.30 eV (59%). A second check judged r²SCAN+rVV10's mean errors by pass marks that we fixed beforehand. Its measurements are mostly of small molecules, and its desorptions mostly of weakly bound ones, near 200 K. The 55 free-energy barriers to desorption from metals were 22% off, mostly too high, which passes, but is no better than guessing one value for all (rev-vdW-DF2 was 30% off, mostly too low, and misses). Without Au and Ag r²SCAN+rVV10's error is 32%, which would miss. The 31 on bare oxides and graphite were 18% off, which passes (rev-vdW-DF2 was 29% off, and misses). The 20 prefactors of desorption were 1.5 decades off, mostly too high, which only just passes, but is no better than guessing one value for all. The 16 free-energy barriers to a first reaction on metals were 26% off, mostly too low, which misses (rev-vdW-DF2 was 26% off, mostly too low, and misses). The 14 free-energy barriers to a layer's decomposition on metals were 51% off, mostly too high, which misses, and is no better than guessing one value for all (rev-vdW-DF2 was 50% off, and misses). The worst was four times too high, in a perfect layer that left its fragments no free site, and 3 more layers gave no value. The 10 chances that a precursor reacts at a collision were 4.2 decades off, too high in 8, which misses, and is no better than guessing one value for all (rev-vdW-DF2 was 4.0 decades off, too high in 8, and misses). About half of those references are our estimates from the dose that saturates a face, whereas the calculation is for its best site. The 12 chances that H₂ or CH₄ reacts at a collision with a metal were 1.6 decades off, too high in 12, which passes (rev-vdW-DF2 was 1.0 decades off, too high in 10, and passes). The 43 full layers' densities were 27% off, which misses. On metals the outcome was right for 42 of 43 molecules that react on heating, and 18 of 27 that leave whole, which misses. Another 5 of its slowest cases hadn't ended. No rate was checked for a precursor of Mo, Ru or Hf, on a native oxide, or for any precursor on a layer. The SiO₂ slab isn't in its lowest form. The values here count from the slab as it was prepared, unless they say otherwise.", "definitions": "Energies are electronic ones, in eV, with no zero-point term. A binding energy, a top and a reaction energy count from the surface and the molecule apart, and are negative where they lie lower. A reaction's top is its highest saddle, or what stands in for one, and its products may lie higher still. Its barrier is that top above the whole molecule's bound state, as it's given. No barrier was searched between that state and the gas or a path's start, so the desorption barrier is taken as the binding's size. A reaction's values are those of the site where its path was followed, and its product may lie lower at another. A table of the fastest reaction's rates takes each method's own fastest at each temperature. A star marks what is bound to the surface, and ·H a molecule or ligand that has taken up a hydrogen.", "rates": {"about": "Rates are by transition-state theory, from each named method's energies on r²SCAN+rVV10's structures, with a value for each temperature. The spread is the range of the methods' logarithms. rev-vdW-DF2 and optB88-vdW are close kin, so their agreement shows little. Gases are ideal, with their translation, rigid rotation, symmetry number and spin. Calculated vibrations are r²SCAN+rVV10's harmonic ones, of the whole molecule and of the surface's light atoms that it engages. A small imaginary one counts as real, and any under 50 cm⁻¹ is raised to that. Estimated vibrations come from a rule of ours, which turns a gas's rigid motions into soft vibrations and is fitted to calculated ones, so their prefactors are only typical ones. On 919 calculated states, most of them outside that fit, it misses the free energy's thermal part by 12% on average (about 13-fold in a rate at 280 °C), and by far more with bulky ligands, so it's shifted to match a like calculated state where there is one. Where H₂ meets a precursor's fragment, the estimate for a top or an added product is instead the median of the like calculated ones, which misses those by 7% on average. Every site is taken to cover 0.2 nm², to match the calculated one, to ignore its neighbours and to trap each molecule that strikes it while it's empty. Desorption follows from that by detailed balance. “At once” marks a constant over kT/h, about 10¹³ s⁻¹, where this theory fails and no spread is given. A reaction's rate is how fast an unreacted site is converted for good, if that were its only reaction. A product can fall back until its by-product leaves, or until a further step uses it up, which is assumed to take a second. Only the time that a site spends unreacted is counted, so a rate can exceed that step's. The rate includes the wait for a molecule, so it can't exceed the collisions, and methods that all reach that limit may still differ on the barrier. Tunnelling, other conformers and a weakly bound molecule's free gliding are left out, so the spread isn't the whole error. These are single steps on an ideal face, and not rates of growth.", "celsius": [150, 250, 350], "pressures_Pa": {"precursor": 10, "co-reactant": 100}}, "surfaces": {"TiC(100)": {"is": "bare TiC(100)", "work_function_eV": {"r²SCAN+rVV10": 4.5}}, "SiO₂": {"is": "amorphous SiO₂ with 4.1 OH per nm²", "note": "This is one patch of 1.5 nm² of one glass, whose sites differ from each other and from other patches'. It has strained small rings, and hollows about 5 Å deep.", "its_form_here": "These are the values of another form of the surface, 0.02 eV below the prepared one in r²SCAN+rVV10, to which it relaxed once a molecule was taken off.", "slab's_band_edges_from_the_vacuum_eV": {"r²SCAN+rVV10": {"highest_filled": -7.92, "lowest_empty": -1.73}, "HSE06-D3(BJ)": {"highest_filled": -8.86, "lowest_empty": -1.55}}}}, "precursor_on_the_clean_surfaces": {"TiC(100)": {"cell": "1.21 nm², 104 atoms before the gas, 3×3 k-points and 540 eV", "doubts": ["Some of these results are doubtful; see the notes after them."], "whole_molecule": {"held_by": "2 bonds between its C and the face's C, 2 bonds between its O and the face's Ti, 3 bonds between its C and the face's Ti and 1 bond between its Ru and the face's C", "shortest_distances_Å": {"its O to the face's Ti": 2.09, "its C to the face's Ti": 2.32}, "its_most_stretched_bond": "C–O, by 13%", "bader_charge_of_the_bound_molecule_e": -1.04, "binding_energy_eV": {"r²SCAN+rVV10": -1.77, "rev-vdW-DF2": -1.47, "optB88-vdW": -1.49, "spread": "0.30 eV (17%)"}, "vibrations": "calculated", "desorption": {"log10_prefactor_per_second_at_250_C": 20.2, "log10_rate_constant_per_second": {"r²SCAN+rVV10": [0.2, 4.1, 6.6], "rev-vdW-DF2": [3.8, 7.0, 9.1], "optB88-vdW": [6.8]}}}, "fastest_reaction_by_r²SCAN+rVV10_at_250_C": {"equation": "Ru(tmm)(CO)₃ → Ru(tmm)(CO)₂* + CO* (one of its paths)", "doubts": ["Some of these results are doubtful; see the notes after them."], "sort": "scission of its Ru–CO bond", "lengths_at_its_top_Å": {"Ru–C, parting": 3.07}, "bader_charge_of_the_gas's_atoms_at_its_end_e": -1.06, "barrier_eV": {"rev-vdW-DF2": 1.0, "optB88-vdW": 1.02}, "top_eV": {"rev-vdW-DF2": -0.47, "optB88-vdW": -0.46}, "reaction_energy_eV": {"r²SCAN+rVV10": -2.13, "rev-vdW-DF2": -1.85, "optB88-vdW": -1.87, "spread": "0.28 eV (13%)"}, "vibrations": "calculated", "log10_prefactor_per_second_at_250_C": 13.4, "notes_on_the_results": {"doubts": ["Its reaction energy is that of a lower form of the product, to which no way was calculated."]}}, "log10_rate_of_the_fastest_reaction_per_site_per_second": {"r²SCAN+rVV10": [0.3], "rev-vdW-DF2": [0.8, -1.1], "optB88-vdW": [1.0, 0.8, -0.9]}, "other_reactions": [{"equation": "Ru(tmm)(CO)₃ → Ru(tmm)(CO)₂* + CO* (one of its paths)", "doubts": ["Some of these results are doubtful; see the notes after them."], "r²SCAN+rVV10": {"top_eV": -1.01, "reaction_energy_eV": -1.46}, "notes_on_the_results": {"doubts": ["At 250 °C its product mostly falls back.", "Its reaction energy is that of a lower form of the product, to which no way was calculated."]}}, {"equation": "Ru(tmm)(CO)₃ → C₇H₅O₃Ru* + H*, by C–H scission", "doubts": ["Some of these results are doubtful; see the notes after them."], "r²SCAN+rVV10": {"top_eV": -0.11, "reaction_energy_eV": -0.41}, "notes_on_the_results": {"doubts": ["At 250 °C its product mostly falls back.", "Its reaction energy is that of a lower form of the product, to which no way was calculated."]}}], "notes_on_the_results": {"doubts": ["The search for poses also met a reacted state (Ru(tmm)(CO)₃ → RuC₇H₆O₂* + O*) at about -3.2 eV in r²SCAN+rVV10, below the bound molecule and every product on the surface that is given. No path to it is given, so the molecule may be held more firmly than these values and rates suggest."]}}, "SiO₂": {"cell": "1.45 nm², 101 atoms before the gas, 1×1 k-points and 540 eV", "whole_molecule": {"held_by": "1 hydrogen bond between its O and the face's H", "shortest_distances_Å": {"its O to the face's H": 2.04}, "bader_charge_of_the_bound_molecule_e": 0.04, "binding_energy_eV": {"rev-vdW-DF2": -0.73, "optB88-vdW": -1.06, "HSE06-D3(BJ)": -0.93, "ωB97M-V": -0.89}, "vibrations": "calculated", "desorption": {"log10_prefactor_per_second_at_250_C": 17.6, "log10_rate_constant_per_second": {"r²SCAN+rVV10": [8.8, 10.5, 11.6], "rev-vdW-DF2": [10.3, 11.7, 12.7], "optB88-vdW": [6.3, 8.5, 9.9], "HSE06-D3(BJ)": [7.9, 9.8, 11.0], "ωB97M-V": [8.4, 10.2, 11.4], "spread": [4.0, 3.2, 2.8]}}}, "fastest_reaction_by_r²SCAN+rVV10_at_250_C": {"equation": "O–H* + Ru(tmm)(CO)₃ → O–Ru(CO)₃(tmm·H)*", "doubts": ["Some of these results are doubtful; see the notes after them."], "sort": "addition of the face's O–H to its tmm ligand and its Ru", "lengths_at_its_top_Å": {"O–H, parting": 1.51, "H–C, forming": 1.3, "Ru–O, forming": 3.41}, "bader_charge_of_the_gas's_atoms_at_its_end_e": 0.73, "barrier_eV": {"r²SCAN+rVV10": 1.03, "rev-vdW-DF2": 0.96, "optB88-vdW": 0.96, "HSE06-D3(BJ)": 1.05, "ωB97M-V": 1.02, "spread": "0.09 eV (9%)"}, "top_eV": {"r²SCAN+rVV10": 0.17, "rev-vdW-DF2": 0.24, "optB88-vdW": -0.1, "HSE06-D3(BJ)": 0.12, "ωB97M-V": 0.13, "spread": "0.34 eV (200%)"}, "reaction_energy_eV": {"r²SCAN+rVV10": -1.23, "rev-vdW-DF2": -1.05, "optB88-vdW": -1.39, "HSE06-D3(BJ)": -1.19, "ωB97M-V": -1.33, "spread": "0.34 eV (28%)"}, "vibrations": "calculated", "log10_prefactor_per_second_at_250_C": 12.0, "notes_on_the_results": {"doubts": ["By r²SCAN+rVV10 at 250 °C its product mostly falls back, so its rate rests on the assumed further step, and would be higher if that is quicker.", "Its reaction energy is that of a lower form of the product, to which no way was calculated."]}}, "log10_rate_of_the_fastest_reaction_per_site_per_second": {"r²SCAN+rVV10": [-3.4, -3.8, -5.5], "rev-vdW-DF2": [-4.3, -5.5, -6.9], "optB88-vdW": [-0.3, -4.2], "HSE06-D3(BJ)": [-2.8, -4.1, -5.8], "ωB97M-V": [-3.0, -3.0]}, "other_reactions": [{"equation": "Ru(tmm)(CO)₃ → Ru(tmm)(CO)₂* + CO", "doubts": ["Some of these results are doubtful; see the notes after them."], "r²SCAN+rVV10": {"top_eV": 1.03, "reaction_energy_with_the_by_product_in_the_gas_eV": 0.93}, "notes_on_the_results": {"doubts": ["Its saddle is very loose, or another motion's."]}}]}}, "co_reactant_on_the_clean_surface": {"TiC(100)": {"cell": "1.21 nm², 104 atoms before the gas, 3×3 k-points and 510 eV", "whole_molecule": {"held_by": "no bond or hydrogen bond, going by distances", "shortest_distances_Å": {"its H to the face's Ti": 2.24}, "bader_charge_of_the_bound_molecule_e": -0.02, "binding_energy_eV": {"r²SCAN+rVV10": -0.16, "rev-vdW-DF2": -0.13, "optB88-vdW": -0.13, "spread": "0.03 eV (19%)"}, "vibrations": "calculated", "desorption": {"log10_rate_constant_per_second": {"r²SCAN+rVV10": ["at once", "at once", "at once"], "rev-vdW-DF2": ["at once", "at once", "at once"], "optB88-vdW": ["at once", "at once", "at once"]}}}, "fastest_reaction_by_r²SCAN+rVV10_at_250_C": {"equation": "H₂ → H* + H*", "doubts": ["Some of these results are doubtful; see the notes after them."], "sort": "scission of its H–H bond", "lengths_at_its_top_Å": {"H–H, parting": 1.22}, "bader_charge_of_the_gas's_atoms_at_its_end_e": -0.03, "reaction_energy_eV": {"r²SCAN+rVV10": -1.02, "rev-vdW-DF2": -0.8, "optB88-vdW": -0.74, "spread": "0.28 eV (27%)"}, "vibrations": "calculated", "log10_prefactor_per_second_at_250_C": 11.7, "notes_on_the_results": {"doubts": ["Its reaction energy is that of a lower form of the product, to which no way was calculated."]}}}}, "comparison": {"about": "These are calculated steps on ideal slabs, and no forecast of whether or where a film grows, even where the methods agree. A rule that we built on such steps called 22 of 50 published cases of selective deposition rightly (44%), where always saying “no selectivity” gets 25. What follows comes from the same states as the rates above. The precursor's uptake is how often an empty site gains it for at least a second. Where the bound molecule stays that long, every collision is assumed to count, less any that a calculated saddle before that state turns back. Otherwise it's the collisions times the chance of its likeliest reaction that leaves its central atom there. It has a range where a product can fall back or carry that atom off, or where the whole molecule, if it ignored its neighbours, would fill most sites but leaves within a second, as the further step that uses that state up takes a second or no time. Where r²SCAN+rVV10 has a by-product leave within that second, its calculated exit is the further step, and gives no range.", "log10_of_the_precursor's_uptake_on_TiC(100)_over_that_on_SiO₂": {"r²SCAN+rVV10": [7.4, "6.7 to 8.0", "4.0 to 9.2"], "rev-vdW-DF2": ["6.0 to 8.5", "4.5 to 8.9", "2.3 to 9.3"], "optB88-vdW": ["2.0 to 4.5", "1.3 to 5.0", "-0.2 to 5.9"], "spread": [5.4, 5.4, 4.2]}, "at_250_C": "By r²SCAN+rVV10, on TiC(100) the precursor is taken up by reacting (Ru(tmm)(CO)₃ → Ru(tmm)(CO)₂* + CO* (one of its paths)), at about 10^3 s⁻¹, or at about 10^4 s⁻¹ if the whole molecule, which fills most sites but leaves within a second, is used up at once. On TiC(100) a reaction whose path wasn't found could be faster. On SiO₂ the precursor is taken up by reacting (O–H* + Ru(tmm)(CO)₃ → O–Ru(CO)₃(tmm·H)*), at about 10^-4 s⁻¹. Its calculated uptake is at least tenfold faster on TiC(100) by all 3 methods."}, "run_times": {"about": "Measured hours of all the calculations that this pair draws on, most of which other records share. A card is a GPU.", "programs": ["dft", "dft", "PET-MAD-S 1.6.0", "dft-python", "simple-dftd3 1.7"], "r²SCAN+rVV10": {"core_hours": 797.7, "card_hours": 0.11}, "rev-vdW-DF2": {"core_hours": 91.92}, "optB88-vdW": {"core_hours": 68.21}, "HSE06-D3(BJ)": {"core_hours": 5.19, "card_hours": 0.09}, "ωB97M-V": {"core_hours": 29.33, "card_hours": 0.23}, "searches, and other runs": {"core_hours": 309.78, "card_hours": 0.19}}}